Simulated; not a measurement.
{"formula": "YCrO4", "space_group": "I4_1/a", "property": "surface energy and band edges", "of": {"face": "(1 1 2)", "termination": "O, with 2 O at 0.89 Å beneath it as cut"}, "method": {"name": "r²SCAN+U (U = 1 eV on Cr) on a slab", "program": "dft"}, "notes": ["The cut isn't flat, but goes round some atoms.", "The cut breaks 17.0 Y–O (2.33 to 2.40 Å) bonds per nm², for the two new faces together.", "In the slab, the orbitals that have a U started from the crystal's own filling. The free atoms were slightly shaken. The outer ions' other fillings weren't searched, and one may lie lower.", "The slab is bare and stoichiometric. A learned potential (PET-OMat) chose its cut and starting positions, from which r²SCAN+U relaxed it.", "The remaining notes are on the crystal's structure and ground state.", "A real form can lie above another if it is made at high pressure or temperature. DFT can also misrank two forms, as r²SCAN puts rutile above anatase, and hcp Co above bcc.", "r²SCAN+U can choose the wrong magnetic order, or give one to a crystal that really has none."], "caution": "Some of these results are doubtful; see the notes after them.", "structure": {"origin_choice": 2, "cell": {"a": 5.002, "c": 11.254}, "sites": [["Y", "4a", 0, 0.25, 0.125], ["Cr", "4b", 0, 0.25, 0.625], ["O", "16f", 0.1428, 0.0069, 0.2976]], "relaxed_in": "r²SCAN+U (U = 1 eV on Cr)", "starting_structure": "a calculated one from the Materials Project", "slab": {"atoms": 48, "thickness_A": 12.0, "surface_cell": {"a": 6.65, "b": 7.07, "gamma": 90.0}}}, "values": {"surface_energy_J_per_m2": null, "ionisation_energy_eV": null, "electron_affinity_eV": null}, "ground_state": {"method": "r²SCAN+U", "program": "dft", "energy_above_hull_meV_per_atom": 10, "magnetic_order": "antiferromagnetic", "kind_of_order_is_decided_in_this_method": false}, "notes_on_the_results": {"notes": ["The slab, or the cell that it's set against, may not have kept the crystal's state of spins and orbitals. So its figures are unreliable, and none is given as a value.", "The remaining notes are on the crystal's structure and ground state.", "The crystal lies 10 meV per atom above another structure of this formula, a measured one (COD 1008143) in space group I4_1/amd.", "The magnetic order is undecided, since the lowest states are too close to rank with confidence.", "The gap depends on the order: in r²SCAN+U and on the same k-points, another state, with a net moment of 1.0 μB per formula unit, has a gap that is 0.28 eV narrower.", "In our tests on oxides of tetravalent or pentavalent Cr, so narrow a gap in r²SCAN with a U was typically a quarter of HSE06's. So it may be several times too narrow, though the only one that we could set against measurement was too wide."], "on_the_method": {"known_error": "None applies, since it gives no value."}}, "run_times": {"this_property": ["The learned potential PET-OMat, first guess at the structure, which DFT may not use (12 atoms): 12 s on 4 vCPUs (AMD EPYC).", "The learned potential PET-OMat, screening and relaxations of candidate slabs, 3 runs (at most 96 atoms): from 2.1 min (1 face) to 13 min (12 faces) on 16 vCPUs (AMD EPYC), summing to 20 min.", "r²SCAN+U relaxation in a fixed cell, 8 runs (spin-polarised): from 33 s (12 atoms, 6×6×6 k-mesh, 5 steps) to 11 min (72 atoms, 12 k-points, cell with vacuum, 21 steps) on 16 vCPUs (AMD EPYC), summing to 21 min.", "r²SCAN+U single point, 2 runs (12 atoms, spin-polarised): 25 s (6×6×6 k-mesh) and 67 s (240 k-points) on 4 vCPUs (AMD EPYC).", "r²SCAN+U single point, 7 runs (spin-polarised): from 20 s (24 atoms, 16 k-points, cell with vacuum) to 1.9 min (72 atoms, 15 k-points, cell with vacuum) on 16 vCPUs (AMD EPYC), summing to 6.3 min.", "r²SCAN+U single point with band energies (36 atoms, 36 k-points, bands at 38 k-points, spin-polarised, cell with vacuum): 1.9 min on 16 vCPUs (AMD EPYC).", "r²SCAN+U single point with band energies, 2 runs (12 atoms, bands at 1 k-point, spin-polarised): 15 s (4×4×4 k-mesh) and 20 s (128 k-points) on 4 vCPUs (AMD EPYC).", "HSE06 single point with band energies, 2 runs (12 atoms, 4×4×4 k-mesh, bands at 1 k-point, spin-polarised): 39 to 42 s each on 16 vCPUs (AMD EPYC).", "HSE06 single point (24 atoms, 16 k-points, spin-polarised, cell with vacuum): 30 min on 16 vCPUs (AMD EPYC).", "Together these used 22 vCPU-hours.", "These runs were for 4 cuts of its faces together."]}}